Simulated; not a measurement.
{"series": "exchange with a surface group, as the face changes (reaction: SiH₄(g) + H* → SiH₃* + H₂(g); crystal: InN; cover of the other sites: H)", "what_changes": "the face", "about": "These values are gathered from the members' own records, and the series may have further members that aren't given here. A pair of members is compared in the methods that have both. The methods disagree on it if two put it in opposite orders, each by more than any stated margin, and it's otherwise too close to tell if one is within that margin. Signs are counted likewise. A percentage is null where the mean size is within the margin. Agreement between methods doesn't show that they're right.", "quantities": [{"quantity": "the barrier from the lowest earlier minimum on the surface to the saddle, in eV", "methods_and_checks": ["Plane-wave PAW DFT on slabs in the DFT code, with no zero-point terms. A learned potential proposed the structures, r²SCAN+rVV10 converged them, and any other method is a single point on those. This sort of step hasn't been checked against measurements. Where 17 of our saddles' energies from the gas were set against experiments, mostly for small molecules on silicon and metals, r²SCAN+rVV10 was off by 0.38 eV on average (70% of their mean size), and too low in 16. On the same structures the error was 0.30 eV (55%) in rev-vdW-DF2, 0.28 eV (51%) in RPBE. RPBE has no dispersion term, so can put a state that dispersion binds, as it does a large adsorbed molecule, far too high. The methods' agreement is therefore also counted without it."], "members": [{"member": "(000-1), at a surface N atom, with one top atom in four uncovered", "r²SCAN+rVV10": 0.79, "HSE06-D3(BJ)": 0.88, "rev-vdW-DF2": 0.68, "RPBE": 0.67}, {"member": "(0001), at a surface In atom, with one top atom in four uncovered", "note": "Only a part of the step has a saddle."}, {"member": "(0001)-2×2 with N adatoms, at a surface N adatom", "note": "Its own record lists a doubt. Its barrier is out of a deeper well, in which a bond has already changed.", "r²SCAN+rVV10": 3.55, "HSE06-D3(BJ)": 3.79, "rev-vdW-DF2": 3.34, "RPBE": 3.26}], "agreement": {"margin": 0.03, "all methods but RPBE": {"on_each_member's_sign": {"agree": 2, "disagree": 0}, "on_each_pair's_order": {"agree": 1, "disagree": 0}}, "all methods": {"on_each_member's_sign": {"agree": 2, "disagree": 0}, "on_each_pair's_order": {"agree": 1, "disagree": 0}}, "HSE06-D3(BJ) against r²SCAN+rVV10": {"on_each_member's_sign": {"agree": 2, "disagree": 0}, "on_each_pair's_order": {"agree": 1, "disagree": 0}, "mean_difference": 0.165, "mean_absolute_difference_as_percent_of_the_mean_size": 7.6, "mean_absolute_difference_in_changes_between_members_as_percent_of_their_mean_size": 5.4}, "rev-vdW-DF2 against r²SCAN+rVV10": {"on_each_member's_sign": {"agree": 2, "disagree": 0}, "on_each_pair's_order": {"agree": 1, "disagree": 0}, "mean_difference": -0.16, "mean_absolute_difference_as_percent_of_the_mean_size": 7.4, "mean_absolute_difference_in_changes_between_members_as_percent_of_their_mean_size": 3.6}, "RPBE against r²SCAN+rVV10": {"on_each_member's_sign": {"agree": 2, "disagree": 0}, "on_each_pair's_order": {"agree": 1, "disagree": 0}, "mean_difference": -0.205, "mean_absolute_difference_as_percent_of_the_mean_size": 9.4, "mean_absolute_difference_in_changes_between_members_as_percent_of_their_mean_size": 6.2}}}, {"quantity": "the largest rise on the whole way from the reactants to the products, any desorption included, in eV", "methods_and_checks": ["Plane-wave PAW DFT on slabs in the DFT code, with no zero-point terms. A learned potential proposed the structures, r²SCAN+rVV10 converged them, and any other method is a single point on those. This sort of step hasn't been checked against measurements. Where 17 of our saddles' energies from the gas were set against experiments, mostly for small molecules on silicon and metals, r²SCAN+rVV10 was off by 0.38 eV on average (70% of their mean size), and too low in 16. On the same structures the error was 0.30 eV (55%) in rev-vdW-DF2, 0.28 eV (51%) in RPBE. RPBE has no dispersion term, so can put a state that dispersion binds, as it does a large adsorbed molecule, far too high. The methods' agreement is therefore also counted without it."], "members": [{"member": "(000-1), at a surface N atom, with one top atom in four uncovered", "r²SCAN+rVV10": 0.79, "HSE06-D3(BJ)": 0.88, "rev-vdW-DF2": 0.68, "RPBE": 0.91}, {"member": "(0001), at a surface In atom, with one top atom in four uncovered", "note": "Its own record lists a doubt. One of its bonds parts where no saddle was located, so its value may be too low.", "r²SCAN+rVV10": 0.89, "HSE06-D3(BJ)": 0.96, "rev-vdW-DF2": 0.89, "RPBE": 1.01, "ωB97M-V": 1.3}, {"member": "(0001)-2×2 with N adatoms, at a surface N adatom", "note": "Its own record lists a doubt. Its barrier is out of a deeper well, in which a bond has already changed.", "r²SCAN+rVV10": 3.55, "HSE06-D3(BJ)": 3.79, "rev-vdW-DF2": 3.34, "RPBE": 3.26}], "agreement": {"margin": 0.03, "all methods but RPBE": {"on_each_member's_sign": {"agree": 3, "disagree": 0}, "on_each_pair's_order": {"agree": 3, "disagree": 0}}, "all methods": {"on_each_member's_sign": {"agree": 3, "disagree": 0}, "on_each_pair's_order": {"agree": 3, "disagree": 0}}, "HSE06-D3(BJ) against r²SCAN+rVV10": {"on_each_member's_sign": {"agree": 3, "disagree": 0}, "on_each_pair's_order": {"agree": 3, "disagree": 0}, "mean_difference": 0.133, "mean_absolute_difference_as_percent_of_the_mean_size": 7.6, "mean_absolute_difference_in_changes_between_members_as_percent_of_their_mean_size": 6.2}, "rev-vdW-DF2 against r²SCAN+rVV10": {"on_each_member's_sign": {"agree": 3, "disagree": 0}, "on_each_pair's_order": {"agree": 3, "disagree": 0}, "mean_difference": -0.107, "mean_absolute_difference_as_percent_of_the_mean_size": 6.1, "mean_absolute_difference_in_changes_between_members_as_percent_of_their_mean_size": 7.6}, "RPBE against r²SCAN+rVV10": {"on_each_member's_sign": {"agree": 3, "disagree": 0}, "on_each_pair's_order": {"agree": 3, "disagree": 0}, "mean_difference": -0.0167, "mean_absolute_difference_as_percent_of_the_mean_size": 10.1, "mean_absolute_difference_in_changes_between_members_as_percent_of_their_mean_size": 14.9}}}, {"quantity": "the saddle's energy from the gas, in eV", "methods_and_checks": ["Plane-wave PAW DFT on slabs in the DFT code, with no zero-point terms. A learned potential proposed the structures, r²SCAN+rVV10 converged them, and any other method is a single point on those. This sort of step hasn't been checked against measurements. Where 17 of our saddles' energies from the gas were set against experiments, mostly for small molecules on silicon and metals, r²SCAN+rVV10 was off by 0.38 eV on average (70% of their mean size), and too low in 16. On the same structures the error was 0.30 eV (55%) in rev-vdW-DF2, 0.28 eV (51%) in RPBE. RPBE has no dispersion term, so can put a state that dispersion binds, as it does a large adsorbed molecule, far too high. The methods' agreement is therefore also counted without it."], "members": [{"member": "(000-1), at a surface N atom, with one top atom in four uncovered", "r²SCAN+rVV10": 0.13, "HSE06-D3(BJ)": 0.03, "rev-vdW-DF2": 0.27, "RPBE": 0.91}, {"member": "(0001), at a surface In atom, with one top atom in four uncovered", "note": "Only a part of the step has a saddle."}, {"member": "(0001)-2×2 with N adatoms, at a surface N adatom", "note": "Its own record lists a doubt. Its barrier is out of a deeper well, in which a bond has already changed.", "r²SCAN+rVV10": 2.11, "HSE06-D3(BJ)": 2.12, "rev-vdW-DF2": 2.03, "RPBE": 2.43}], "agreement": {"margin": 0.03, "all methods but RPBE": {"on_each_member's_sign": {"agree": 1, "disagree": 0, "too_close_to_tell": 1}, "on_each_pair's_order": {"agree": 1, "disagree": 0}}, "all methods": {"on_each_member's_sign": {"agree": 1, "disagree": 0, "too_close_to_tell": 1}, "on_each_pair's_order": {"agree": 1, "disagree": 0}}, "HSE06-D3(BJ) against r²SCAN+rVV10": {"on_each_member's_sign": {"agree": 1, "disagree": 0, "too_close_to_tell": 1}, "on_each_pair's_order": {"agree": 1, "disagree": 0}, "mean_difference": -0.045, "mean_absolute_difference_as_percent_of_the_mean_size": 4.9, "mean_absolute_difference_in_changes_between_members_as_percent_of_their_mean_size": 5.6}, "rev-vdW-DF2 against r²SCAN+rVV10": {"on_each_member's_sign": {"agree": 2, "disagree": 0}, "on_each_pair's_order": {"agree": 1, "disagree": 0}, "mean_difference": 0.03, "mean_absolute_difference_as_percent_of_the_mean_size": 9.8, "mean_absolute_difference_in_changes_between_members_as_percent_of_their_mean_size": 11.1}, "RPBE against r²SCAN+rVV10": {"on_each_member's_sign": {"agree": 2, "disagree": 0}, "on_each_pair's_order": {"agree": 1, "disagree": 0}, "mean_difference": 0.55, "mean_absolute_difference_as_percent_of_the_mean_size": 49.1, "mean_absolute_difference_in_changes_between_members_as_percent_of_their_mean_size": 23.2}}}, {"quantity": "the adsorption energy, in eV", "methods_and_checks": ["Plane-wave PAW DFT on slabs in the DFT code, with no zero-point terms. A learned potential proposed the structures, r²SCAN+rVV10 converged them, and any other method is a single point on those. This sort of step hasn't been checked against measurements. Where 17 of our saddles' energies from the gas were set against experiments, mostly for small molecules on silicon and metals, r²SCAN+rVV10 was off by 0.38 eV on average (70% of their mean size), and too low in 16. On the same structures the error was 0.30 eV (55%) in rev-vdW-DF2, 0.28 eV (51%) in RPBE. RPBE has no dispersion term, so can put a state that dispersion binds, as it does a large adsorbed molecule, far too high. The methods' agreement is therefore also counted without it."], "members": [{"member": "(000-1), at a surface N atom, with one top atom in four uncovered", "r²SCAN+rVV10": -0.66, "HSE06-D3(BJ)": -0.85, "rev-vdW-DF2": -0.41, "RPBE": 0.24}, {"member": "(0001), at a surface In atom, with one top atom in four uncovered", "note": "Its own record lists a doubt.", "r²SCAN+rVV10": -0.5, "HSE06-D3(BJ)": -0.6, "rev-vdW-DF2": -0.44, "RPBE": -0.03, "ωB97M-V": -0.55}, {"member": "(0001)-2×2 with N adatoms, at a surface N adatom", "note": "Its own record lists a doubt. Its barrier is out of a deeper well, in which a bond has already changed.", "r²SCAN+rVV10": -0.33, "HSE06-D3(BJ)": -0.42, "rev-vdW-DF2": -0.24, "RPBE": 0.21}], "agreement": {"margin": 0.03, "all methods but RPBE": {"on_each_member's_sign": {"agree": 3, "disagree": 0}, "on_each_pair's_order": {"agree": 2, "disagree": 0, "too_close_to_tell": 1}}, "all methods": {"on_each_member's_sign": {"agree": 0, "disagree": 2, "too_close_to_tell": 1}, "on_each_pair's_order": {"agree": 1, "disagree": 1, "too_close_to_tell": 1}}, "HSE06-D3(BJ) against r²SCAN+rVV10": {"on_each_member's_sign": {"agree": 3, "disagree": 0}, "on_each_pair's_order": {"agree": 3, "disagree": 0}, "mean_difference": -0.127, "mean_absolute_difference_as_percent_of_the_mean_size": 25.5, "mean_absolute_difference_in_changes_between_members_as_percent_of_their_mean_size": 30.3}, "rev-vdW-DF2 against r²SCAN+rVV10": {"on_each_member's_sign": {"agree": 3, "disagree": 0}, "on_each_pair's_order": {"agree": 2, "disagree": 0, "too_close_to_tell": 1}, "mean_difference": 0.133, "mean_absolute_difference_as_percent_of_the_mean_size": 26.8, "mean_absolute_difference_in_changes_between_members_as_percent_of_their_mean_size": 57.6}, "RPBE against r²SCAN+rVV10": {"on_each_member's_sign": {"agree": 0, "disagree": 2, "too_close_to_tell": 1}, "on_each_pair's_order": {"agree": 1, "disagree": 1, "too_close_to_tell": 1}, "mean_difference": 0.637, "mean_absolute_difference_as_percent_of_the_mean_size": 128.2, "mean_absolute_difference_in_changes_between_members_as_percent_of_their_mean_size": 130.3}}}, {"quantity": "the reaction energy, in eV", "methods_and_checks": ["Plane-wave PAW DFT on slabs in the DFT code, with no zero-point terms. A learned potential proposed the structures, r²SCAN+rVV10 converged them, and any other method is a single point on those. This sort of step hasn't been checked against measurements. Where 17 of our saddles' energies from the gas were set against experiments, mostly for small molecules on silicon and metals, r²SCAN+rVV10 was off by 0.38 eV on average (70% of their mean size), and too low in 16. On the same structures the error was 0.30 eV (55%) in rev-vdW-DF2, 0.28 eV (51%) in RPBE. RPBE has no dispersion term, so can put a state that dispersion binds, as it does a large adsorbed molecule, far too high. The methods' agreement is therefore also counted without it."], "members": [{"member": "(000-1), at a surface N atom, with one top atom in four uncovered", "r²SCAN+rVV10": -0.5, "HSE06-D3(BJ)": -0.53, "rev-vdW-DF2": -0.43, "RPBE": -0.01}, {"member": "(0001), at a surface In atom, with one top atom in four uncovered", "note": "Its own record lists a doubt.", "r²SCAN+rVV10": -0.36, "HSE06-D3(BJ)": -0.46, "rev-vdW-DF2": -0.38, "RPBE": -0.13, "ωB97M-V": -0.32}, {"member": "(0001)-2×2 with N adatoms, at a surface N adatom", "note": "Its own record lists a doubt. Its barrier is out of a deeper well, in which a bond has already changed.", "r²SCAN+rVV10": -0.55, "HSE06-D3(BJ)": -0.6, "rev-vdW-DF2": -0.51, "RPBE": -0.25}], "agreement": {"margin": 0.03, "all methods but RPBE": {"on_each_member's_sign": {"agree": 3, "disagree": 0}, "on_each_pair's_order": {"agree": 3, "disagree": 0}}, "all methods": {"on_each_member's_sign": {"agree": 2, "disagree": 0, "too_close_to_tell": 1}, "on_each_pair's_order": {"agree": 2, "disagree": 1}}, "HSE06-D3(BJ) against r²SCAN+rVV10": {"on_each_member's_sign": {"agree": 3, "disagree": 0}, "on_each_pair's_order": {"agree": 3, "disagree": 0}, "mean_difference": -0.06, "mean_absolute_difference_as_percent_of_the_mean_size": 12.8, "mean_absolute_difference_in_changes_between_members_as_percent_of_their_mean_size": 36.8}, "rev-vdW-DF2 against r²SCAN+rVV10": {"on_each_member's_sign": {"agree": 3, "disagree": 0}, "on_each_pair's_order": {"agree": 3, "disagree": 0}, "mean_difference": 0.03, "mean_absolute_difference_as_percent_of_the_mean_size": 9.2, "mean_absolute_difference_in_changes_between_members_as_percent_of_their_mean_size": 47.4}, "RPBE against r²SCAN+rVV10": {"on_each_member's_sign": {"agree": 2, "disagree": 0, "too_close_to_tell": 1}, "on_each_pair's_order": {"agree": 2, "disagree": 1}, "mean_difference": 0.34, "mean_absolute_difference_as_percent_of_the_mean_size": 72.3, "mean_absolute_difference_in_changes_between_members_as_percent_of_their_mean_size": 136.8}}}]}